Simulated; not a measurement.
{"fragment": "CH3", "formula": "CH3", "covered_by": "Br*, 8 in the cell, or 6.4 a nm²", "face": "tetragonal WSi₂(112)", "about": "Part of a network of reactions for the thermal atomic layer deposition of WSi2 on itself. The slab was cut from the crystal at rev-vdW-DF2's lattice (a = 3.226, c = 7.858 Å), and is 8.4 Å thick, with its lowest 57% of atoms held and Si outermost. In rev-vdW-DF2 it had the lowest surface energy of 19 endings of 9 low-index faces that aren't polar, each in its smallest cell, at chemical potentials midway between those of the film's equilibria with its two neighbouring solids. In rev-vdW-DF2's tests of this slab with Cl, CO and an adatom, a finer k-mesh than the energies' moved an energy of adsorption by up to 0.005 eV (0.3%), a wider cell (where the site was the same) by 0.04 eV (2.4%), and more held layers by 0.09 eV (5.5%), where the percentages are of those energies' mean size. Its outer atoms shift off their symmetric places, in patterns that lie within 0.02 eV a cell of one another. The film is taken to be this form of the crystal, though it may grow in another, or be amorphous.", "method": "Plane-wave PAW DFT in our DFT code. rev-vdW-DF2 made the structures and vibrations, from starts that learned potentials proposed, and r²SCAN+rVV10, optB88-vdW and RPBE are single points on those structures. optB88-vdW is close kin to rev-vdW-DF2, so their agreement shows little. RPBE has no dispersion, so it binds large fragments too weakly, to the slab and to each other. A star marks what is adsorbed. Energies are electronic, with no zero-point energy unless they say so. PET-MAD ran with D3 dispersion. The slab is W24Si60, with its lowest 48 atoms held, in a cell of 1.24 nm² by 25 Å, with a dipole correction. Its k-mesh is 2×2 shifted for structures and 3×3 for energies, which are extrapolated from a Gaussian smearing of 0.2 eV. Each energy had a search for lower electronic states. rev-vdW-DF2's also tested for a magnet, and the other methods have spin only where it found one. In a bond or a structure the slab's atoms are marked (s) and the layer's (l), and z is from the slab's highest atom under the layer alone. Atoms count as bonded within 1.22 times the sum of their covalent radii plus 0.1 Å, and hollows of different stacking aren't told apart. Wavenumbers are with the slab held still, so by the reduced mass the stretch of a bond to one of its atoms is too low, by up to about half where that atom is much the lighter. The layer is held still too, so the stretch of a heavy atom's bond to one of its light atoms can be several times too low. The layer's copies are spectators, and whatever the equation names is added to them. Every structure has that same count, which stay whole on the slab but are arranged anew, and its energy is taken against the layer alone, as its own search arranged it, which needn't be the lowest way. What is added can squeeze the spectators into the rest of a small cell, which can cost more than on a wide face at this coverage. Only a metal atom that is added, bare or in a complex, may bond to spectators, and not if one of its ligands is their like. Any other bond to one counts as another species, and so as another step. Whether such a layer would form, or last at a process's temperature, isn't tested here.", "the_layer_alone_in_rev-vdW-DF2": {"copies_by_their_bonds": {"Br to 1 Si": 6, "Br to 1 Si and 1 W": 2}, "it_rebuilds_the_face": "It moves atoms of the slab by up to about 0.9 Å."}, "known_errors": ["Against 9 binding energies of H, O and small molecules on Ru, Rh and Ir, derived from measurements, the mean absolute error was 0.33 eV (29% of the mean size) in rev-vdW-DF2, 0.49 (43%) in r²SCAN+rVV10, 0.33 (29%) in optB88-vdW and 0.29 (25%) in RPBE. In rev-vdW-DF2, all of them were too strong. RPBE's error is mostly that of NH₃ and two alkanes, which it binds too weakly or not at all. In rev-vdW-DF2, 7 differences between them of over 0.2 eV (0.61 on average) were 25% off, and 100% had the right sign. So rev-vdW-DF2 missed our pass mark (0.2 eV and 25%, with differences under 50% off and 85% right in sign). Trends between faces are barely tested. No measured case had a halogen, a precursor or a large ligand, or was on Mo or a compound.", "That check is of clean faces. Among spectators only two values were checked, water's binding among O on Ru and CO's barrier to burning among O on Rh (with 0.44 of a layer, against the measured 0.5), and the mean absolute error was 0.18 eV (20% of the mean size) in rev-vdW-DF2, 0.33 (37%) in r²SCAN+rVV10, 0.18 (21%) in optB88-vdW and 0.27 (30%) in RPBE. These are too few for a pass.", "A lower arrangement may exist. A fragment that is no step's reactant has seldom had such a start.", "Of 161 random states and tops on covered faces, a search twice as long from another seed found one lower by over 0.1 eV for 29 (18%), by 1.12 eV at most, and only a higher one for 25. It found one for 1 of the 2 that had none.", "In 14 random cases with no spin in the narrower cells, VASP's r²SCAN+rVV10 gave the saddles' heights over their two ends within 0.008 eV of this program's on average (1.0% of their mean size), and 0.04 eV at worst."], "search": "The learned potential PET-MAD relaxed 124 starts, and then 64 changes to the lowest. Some were set aside, as it bonded to a spectator (23 starts); a spectator rose out of contact with the slab (4 starts); one of the slab's atoms left its site (3 starts). Another learned potential relaxed the lowest again. DFT relaxed 5 of the proposed structures.", "reaction": "CH3(g) → CH3*", "its_energy_eV": {"covered": {"rev-vdW-DF2": -2.03, "r²SCAN+rVV10": -1.97, "optB88-vdW": -2.03, "RPBE": -1.19, "range": "0.84 eV, 47% of their mean size (0.06 eV without RPBE)", "signs": "agree"}, "clean": {"rev-vdW-DF2": -2.9, "r²SCAN+rVV10": -2.87, "optB88-vdW": -2.87, "RPBE": -2.54}}, "rise_from_the_clean_face_eV": {"rev-vdW-DF2": 0.87, "r²SCAN+rVV10": 0.9, "optB88-vdW": 0.85, "RPBE": 1.35, "range": "0.50 eV, 50% of their mean size (0.05 eV without RPBE)", "signs": "agree"}, "in_rev-vdW-DF2": {"bonded": "C to 1 Si", "bonded_on_the_clean_face": "C to 1 Si", "bonds_to_the_slab_Å": {"C1–Si(s)": [1.89]}, "own_bonds_Å": {"C1–H2": 1.1, "C1–H3": 1.1, "C1–H4": 1.1}, "bader_charge_e": -0.61, "bader_charges_e": {"C1": -0.72, "H2": 0.04, "H3": 0.04, "H4": 0.04}, "work_function_eV": {"the_layer_alone": 5.37, "with_it": 5.07}, "to_the_nearest_spectators_Å": ["H2–Br(l) 2.95", "H4–Br(l) 3.60", "C1–Br(l) 3.61"], "structure_Å": "C1 0.00 0.00 1.88; H2 -0.55 -0.82 2.36; H3 -0.38 0.96 2.25; H4 1.07 -0.07 2.14; Si(s) -0.10 -0.05 0.00; Br(l) -1.94 -3.43 2.43; Br(l) 2.76 3.11 2.19; Br(l) -3.59 0.11 2.25"}, "notes_on_the_results": {"doubts": ["CH3*, with the layer, moves an atom of the slab by about 1.23 Å, so it doesn't simply lie on the face as that was cut."]}, "run_times": ["a search for a fragment's layers with the learned potential PET-MAD (100 atoms): 1,198 s on 16 vCPUs (AMD EPYC).", "anneals by molecular dynamics, and relaxations with a learned potential, and not DFT (92 atoms): 98 s on one shared H100.", "relaxations with a learned potential, and not DFT, 2 runs (92 to 96 atoms): 1 to 2 s each on one shared H100.", "rev-vdW-DF2 relaxation of a slab in our DFT code, 10 runs (92 to 96 atoms): 66 to 101 s each on 16 vCPUs (AMD EPYC, Intel Xeon).", "rev-vdW-DF2 single point on a slab in our DFT code, with a search for lower electronic states, 3 runs (92 to 96 atoms): 27 to 340 s each on 16 vCPUs (AMD EPYC, Intel Xeon).", "a search for a fragment's poses with the learned potential PET-MAD (88 atoms): 124 s on 16 vCPUs (AMD EPYC).", "a search for a fragment's poses among spectators with the learned potential PET-MAD (96 atoms): 716 s on 16 vCPUs (Intel Xeon).", "r²SCAN+rVV10 single point on a slab in our DFT code, with a search for lower electronic states, 2 runs (92 to 96 atoms): 137 to 150 s each on 16 vCPUs (AMD EPYC).", "optB88-vdW single point on a slab in our DFT code, with a search for lower electronic states, 2 runs (92 to 96 atoms): 45 to 160 s each on 16 vCPUs (AMD EPYC, Intel Xeon).", "RPBE single point on a slab in our DFT code, with a search for lower electronic states, 2 runs (92 to 96 atoms): 48 to 53 s each on 16 vCPUs (AMD EPYC, Intel Xeon).", "rev-vdW-DF2 force constants of an adsorbate by finite differences in our DFT code (96 atoms): 436 s on 16 vCPUs (Intel Xeon)."]}